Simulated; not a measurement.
{"film": "amorphous In–Ga–Zn oxide (In:Ga:Zn = 1:3:2)", "defect": "an oxygen vacancy", "method": "Plane-wave PAW DFT in VASP 6.6.1, with the potentials In_d, Ga_d_GW, Zn, O and H, at 450 eV, in a periodic amorphous cell of about 72 metal atoms, made self-consistent at the one k-point (¼, ¼, ¼). Each run begins with a rough one in PBEsol, which in a charged cell gives a BRMIX warning, as it starts from neutral atoms. Every run is a single point at a structure that r²SCAN relaxed in our DFT code, in a cell that a learned potential had quenched. A defect's structure is a minimum from a search about one site. It needn't be the lowest there, nor its charge the stable one. The cell has one defect for about 100 O, and a uniform background cancels any charge. Its O are matched to the perfect film's by the least movement, which also names any vacant site, and a distance from the defect is from the nearest of that site and its H. r²SCAN and LAK are meta-GGAs, and HSE06 is a screened hybrid. A hyperfine coupling, as ESR or ENDOR sees it, is between the cell's one unpaired electron and a nucleus, with the atoms at rest, scalar relativity and no spin–orbit coupling. It has an isotropic (Fermi contact) part and a dipolar one, and its principal values include both. The core's polarisation is included for O, and left out for the metals. The nuclear g-factors are 5.586 for ¹H, −0.758 for ¹⁷O, 1.231 for ¹¹⁵In, 1.344 for ⁶⁹Ga and 0.350 for ⁶⁷Zn, from PySCF's table. An atom's spin is that within its own sphere, so the atoms' spins add up to less than one, and H's small sphere holds only about 37% of a neutral H atom's. The spread is the share of the atoms over which the spin lies, by the participation ratio of their spins' sizes. The pattern's standard deviation is that in field of all the ESR lines together, resolved splittings included, from the couplings of all the cell's In, Ga and H, taken as those isotopes, over all directions, at a g of 2 and in a much greater field. It isn't one line's width, and where one nucleus gives most of it, ESR may see separate lines. In, Ga and Zn count as bonded to O within 2.65, 2.35 and 2.5 Å, and to H within 2.45, 2.2 and 2.25, and H to O within 1.3.", "film's_making": "The film is modelled by 8 cubic, periodic and stoichiometric cells of 168 atoms, with no surface and no hydrogen of their own. A learned potential cooled each from a melt, at 10 K/ps from 1,900 to 700 K, at no pressure. r²SCAN relaxed the cells to zero pressure, though a cube keeps a shear stress of about 1 GPa, and aged them: it put a vacancy (neutral, and +2) or a proton at each O, or a hydride beside each metal atom, relaxed, undid that and relaxed again, and kept any form that was over 0.04 eV lower with no O–O or metal–metal bond. A wider search can still find lower ones. A sputtered or ALD film isn't made so, and its structure may differ.", "known_errors": "Such a form is almost never the stable one, and many sites have none. Of about 2,100, 99% lay over the mean of the two neighbouring charges in HSE06, and a neutral H atom by 1.7 to 3.2 eV. In eight small radicals in r²SCAN, each element's largest principal values were on average within 3% of those of PySCF with all electrons. In another, whose spin lies in a p orbital of O, r²SCAN's isotropic part there was 50% too large, and HSE06's 4%. At a Zn with spin in its d shell, the core's term that is left out can exceed the isotropic coupling. In six defects' cells in r²SCAN, four k-points moved the largest isotropic coupling by at most 3%, though in three the gap closed, so a larger cell, which wasn't tried, might not hold the electron so. LAK's and HSE06's values are at r²SCAN's structure, and would differ at their own. No second code has repeated a film.", "lab_check": "Against the largest principal values at ten nuclei, of interstitial Zn in ZnSe, H in CaF₂, muonium in MgO and the radicals ZnH, GaO and InO, HSE06's median miss was 5%, with eight within 30%, which passes our bars of 15% and three quarters. r²SCAN's was 5%, and LAK's 6%. But the only Ga and In among them, in GaO and InO, were 46 and 68% too small in HSE06, 30 and 44% in r²SCAN, and 10 and 12% in LAK. We found no measured coupling of a vacancy, or in a film.", "series": "Hyperfine couplings: oxygen vacancies in amorphous In–Ga–Zn oxide (In:Ga:Zn = 1:3:2)", "cell": {"name": "cell 5, site 165, from a later search", "atoms_with_no_defect": "In12 Ga36 Zn24 O96", "side_Å": 12.89, "film's_density_g/cm³": 5.48}, "charge": "+1", "metals_about_the_vacant_site_in_the_perfect_film": "Ga2Zn", "atoms_within_4_Å_of_the_defect_or_described_below,_by_their_numbers_in_this_cell,_xyz_in_Å": "the vacant site: 0.00 0.00 0.00; Ga 44: -1.57 0.29 -0.32; O 144: -1.20 -0.07 1.41; Ga 36: 0.84 -0.84 -1.51; Zn 58: 0.63 -0.34 1.98; O 140: 0.95 -2.42 -0.62; O 153: -2.28 1.86 -0.82; O 142: -2.59 -0.91 -1.36; O 77: -0.13 -0.86 -3.09; O 130: 2.42 -0.27 -2.24; O 132: 1.88 1.07 2.60; O 76: 2.20 -1.54 2.18; O 114: 0.99 2.22 -2.68; Zn 71: -1.96 -0.57 3.21; Ga 41: -1.78 -1.67 -2.93; O 152: -0.21 -1.47 3.53; Zn 63: -1.71 3.59 -0.19; Zn 70: 0.88 -0.70 -4.70", "electrons": "one more than O²⁻, OH⁻, H⁻ and H₂ need", "spin's_spread": {"r²SCAN": 0.046, "LAK": 0.048, "HSE06": 0.042}, "atom_with_the_most_spin_in_its_sphere": {"r²SCAN": "Ga 36", "LAK": "Ga 36", "HSE06": "Ga 36"}, "nuclei,_which_are_any_H_and_the_atoms_with_the_most_spin_or_contact_density": [{"nucleus": "⁶⁹Ga of atom 36", "neighbours": "O at 1.82, 1.83 and 1.85 Å; nearest metal Ga at 2.91 Å", "from_the_defect_Å": 1.92, "in_the_perfect_film": "O at 1.82, 1.85, 1.86 and 1.87 Å; nearest metal Ga at 3.09 Å", "moved_from_there_Å": 0.14, "spin_in_s,_p_and_d": {"r²SCAN": "0.059 0.085 0.013", "LAK": "0.059 0.082 0.012", "HSE06": "0.061 0.089 0.015"}, "isotropic_coupling_MHz": {"r²SCAN": 1118, "LAK": 1116, "HSE06": 1125}, "principal_values_MHz": {"r²SCAN": [1057, 1062, 1234], "LAK": [1054, 1056, 1239], "HSE06": [1063, 1066, 1248]}}, {"nucleus": "⁶⁹Ga of atom 44", "neighbours": "O at 1.79, 1.80 and 1.89 Å; nearest metal Ga at 2.91 Å", "from_the_defect_Å": 1.62, "in_the_perfect_film": "O at 1.81, 1.85, 1.86 and 1.91 Å; nearest metal Zn at 3.20 Å", "moved_from_there_Å": 0.34, "spin_in_s,_p_and_d": {"r²SCAN": "0.032 0.059 0.016", "LAK": "0.031 0.056 0.016", "HSE06": "0.034 0.063 0.017"}, "isotropic_coupling_MHz": {"r²SCAN": 596, "LAK": 571, "HSE06": 613}, "principal_values_MHz": {"r²SCAN": [549, 554, 683], "LAK": [522, 526, 664], "HSE06": [565, 569, 704]}}, {"nucleus": "¹⁷O of atom 140", "neighbours_(and_how_many_O_each_metal_has)": "Ga at 1.82 Å (3 O), Ga at 1.83 Å (4 O)", "from_the_defect_Å": 2.67, "in_the_perfect_film": "Ga at 1.81 Å (4 O), Ga at 1.82 Å (4 O)", "moved_from_there_Å": 0.21, "spin_in_s,_p_and_d": {"r²SCAN": "0.005 0.077 0.000", "LAK": "0.006 0.078 0.000", "HSE06": "0.006 0.074 0.000"}, "isotropic_coupling_MHz": {"r²SCAN": -46.5, "LAK": -49.5, "HSE06": -43.4}, "principal_values_MHz": {"r²SCAN": [-30.9, -31.4, -77.3], "LAK": [-34.7, -35.3, -78.5], "HSE06": [-28.2, -28.7, -73.5]}}, {"nucleus": "¹⁷O of atom 144", "neighbours_(and_how_many_O_each_metal_has)": "Ga at 1.80 Å (3 O), Zn at 1.94 Å (4 O), Zn at 2.01 Å (4 O)", "from_the_defect_Å": 1.85, "in_the_perfect_film": "Ga at 1.86 Å (4 O), Zn at 1.94 Å (4 O), In at 2.14 Å (5 O)", "moved_from_there_Å": 1.51, "spin_in_s,_p_and_d": {"r²SCAN": "0.006 0.066 0.000", "LAK": "0.006 0.070 0.000", "HSE06": "0.006 0.064 0.000"}, "isotropic_coupling_MHz": {"r²SCAN": -50.4, "LAK": -52.9, "HSE06": -48.9}, "principal_values_MHz": {"r²SCAN": [-37.2, -37.6, -76.5], "LAK": [-40.0, -40.6, -78.1], "HSE06": [-35.6, -36.0, -74.9]}}, {"nucleus": "⁶⁷Zn of atom 71", "neighbours": "O at 1.99, 1.99, 1.99 and 2.01 Å; nearest metal Zn at 2.86 Å", "from_the_defect_Å": 3.8, "in_the_perfect_film": "O at 1.94, 1.99, 2.01 and 2.03 Å; nearest metal Zn at 2.86 Å", "moved_from_there_Å": 0.2, "spin_in_s,_p_and_d": {"r²SCAN": "0.004 0.005 0.003", "LAK": "0.004 0.005 0.003", "HSE06": "0.004 0.005 0.002"}, "isotropic_coupling_MHz": {"r²SCAN": 18.1, "LAK": 16.6, "HSE06": 16.0}, "principal_values_MHz": {"r²SCAN": [16.6, 17.1, 20.6], "LAK": [15.0, 15.5, 19.2], "HSE06": [14.8, 15.1, 18.2]}}, {"nucleus": "⁶⁷Zn of atom 70", "neighbours": "O at 1.91, 1.93, 1.99 and 2.00 Å; nearest metal Zn at 2.74 Å", "from_the_defect_Å": 4.83, "in_the_perfect_film": "O at 1.92, 1.94, 2.00 and 2.03 Å; nearest metal Zn at 2.74 Å", "moved_from_there_Å": 0.09, "spin_in_s,_p_and_d": {"r²SCAN": "0.003 0.002 0.001", "LAK": "0.003 0.002 0.001", "HSE06": "0.003 0.002 0.001"}, "isotropic_coupling_MHz": {"r²SCAN": 13.1, "LAK": 12.0, "HSE06": 11.6}, "principal_values_MHz": {"r²SCAN": [12.4, 12.7, 14.2], "LAK": [11.2, 11.6, 13.1], "HSE06": [11.0, 11.3, 12.7]}}], "ESR_pattern's_standard_deviation_mT": {"whole": {"r²SCAN": 50.9, "LAK": 50.3, "HSE06": 51.4}, "without_the_nucleus_that_adds_most": {"r²SCAN": 24.1, "LAK": 23.1, "HSE06": 24.7}}, "run_times": ["r²SCAN single point with spin, and hyperfine couplings, in VASP (167 atoms): 2,530 s on 16 vCPUs (AMD EPYC).", "LAK single point with spin, and hyperfine couplings, in VASP (167 atoms): 2,068 s on 16 vCPUs (Intel Xeon).", "HSE06 single point with spin, and hyperfine couplings, in VASP (167 atoms): 4,103 s on 32 vCPUs (AMD EPYC)."]}